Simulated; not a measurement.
{"material": "amorphous Lu₀.₆Y₀.₄O₁.₂₉N₀.₁₄ on 4H-SiC", "family": "amorphous insulators on GaN and silicon carbide", "design": {"channel": "4H-SiC", "host": "Lu", "guest": "Y", "share": 0.4, "nitrogen": 0.1}, "what": "one periodic stack of amorphous Lu₀.₆Y₀.₄O₁.₂₉N₀.₁₄ and 4H-SiC(0001), with two interfaces", "formula": "Lu23Y15C120H24N6O60Si120", "method": "Quenched from the melt with the learned potential PET-MAD, and partly relaxed in r²SCAN with the channel's inner planes held. The barriers use this stack's line-up, HSE06 edges for the channel, and dielectric-dependent PBE0 edges for the vibrating glass. The channel is two mirrored halves, whose backs are capped with hydrogen and face each other across a gap.", "check_against_measurements": {"summary": "Barriers for holes were compared with 18 photoemission values from three groups, mostly of simple oxides on GaN. A change of insulator within one group's values was 0.63 eV off, against 1.03 eV for predicting no change, but among the metal oxides alone it was hardly better than predicting no change. Barriers for electrons failed the same check (1.6 eV off, no better than no change), and oxynitrides, the interface's own dipole and the other properties are unchecked.", "properties": {"barrier for holes": {"bar": "missed, with an error in a change of 0.63 eV, where 0.5 was allowed and predicting no change gives 1.03", "least_change_taken_as_resolved": "0.65 eV"}}, "failed": {"barrier for electrons": "an error in a change of 1.63 eV, against a bar of 0.50 and 1.60 for predicting no change"}}, "known_limit": "Against 12 measured cases on GaN and SiC, ten of this method's conduction edges were within about 0.8 eV, as often high as low. MgO's was about 3 eV too low, and that of an oxide of Al and Ti 1.5 eV too high. So a change in the barrier for electrons between insulators was no better than predicting none.", "caveats": ["By our own rule, a cell is partly crystallised if its cations' strongest Bragg peak is over half a perfect crystal's. Glassy ones have 0.15 to 0.4 of it, and some lie between.", "The hybrid's gaps of these glasses can miss those of real films by about 2 eV either way. Silica's is 9.9 eV against a measured 8.9 (Afanas'ev and Stesmans, 2000), and MgO's barriers on GaN are 2.3 eV for holes and 0.1 for electrons, against a measured 1.2 and 2.8 (Supardan and colleagues, 2019)."], "quench_ps": 13.8, "partly_crystallised": false, "strongest_bragg_peak_of_the_cations": 0.285, "barriers_ev": {"electrons": 0.001, "holes": 1.305}, "r2scan_gap_at_one_k_point_ev": 1.765, "largest_force_left_ev_angstrom": 0.07, "structure_from_learned_potential": {"lattice_angstrom": [[9.228, 5.328, 0.0], [-9.228, 5.328, 0.0], [0.0, 0.0, 44.79]], "sites_fractional": [["Si", 0.0002, 0.4981, 0.612], ["Si", 0.1611, 0.8246, 0.6151], ["Si", 0.9995, 0.0019, 0.6134], ["Si", 0.1658, 0.3381, 0.6156], ["Si", 0.3406, 0.6748, 0.6117], ["Si", 0.3317, 0.1681, 0.616], ["Si", 0.5022, 0.505, 0.6126], ["Si", 0.6652, 0.8371, 0.61], ["Si", 0.4964, 0.0085, 0.6114], ["Si", 0.6653, 0.3364, 0.6103], ["Si", 0.8288, 0.6707, 0.61], ["Si", 0.8272, 0.1683, 0.6112], ["C", 0.1671, 0.6649, 0.5981], ["C", 0.326, 0.9991, 0.5991], ["C", 0.1662, 0.1699, 0.5999], ["C", 0.3338, 0.5028, 0.5987], ["C", 0.5015, 0.8423, 0.5969], ["C", 0.4969, 0.3345, 0.5985], ["C", 0.6637, 0.6695, 0.5963], ["C", 0.8343, 0.0032, 0.5978], ["C", 0.664, 0.1701, 0.5966], ["C", 0.834, 0.5034, 0.5979], ["C", 0.9996, 0.8354, 0.5984], ["C", 0.9981, 0.3325, 0.5981], ["Si", 0.1669, 0.6666, 0.5561], ["Si", 0.3311, 0.9996, 0.5567], ["Si", 0.1669, 0.1674, 0.5571], ["Si", 0.3329, 0.4999, 0.5565], ["Si", 0.4999, 0.835, 0.5554], ["Si", 0.499, 0.3328, 0.5562], ["Si", 0.6657, 0.6669, 0.555], ["Si", 0.8343, 0.0008, 0.5558], ["Si", 0.666, 0.1673, 0.5551], ["Si", 0.8334, 0.5002, 0.5556], ["Si", 0.0008, 0.8346, 0.5562], ["Si", 0.0005, 0.3332, 0.5561], ["C", 0.1667, 0.5, 0.5417], ["C", 0.3333, 0.8333, 0.5417], ["C", 0.1667, 1.0, 0.5417], ["C", 0.3333, 0.3333, 0.5417], ["C", 0.5, 0.6667, 0.5417], ["C", 0.5, 0.1667, 0.5417], ["C", 0.6667, 0.5, 0.5417], ["C", 0.8333, 0.8333, 0.5417], ["C", 0.6667, 1.0, 0.5417], ["C", 0.8333, 0.3333, 0.5417], ["C", 0.0, 0.6667, 0.5417], ["C", 0.0, 0.1667, 0.5417], ["Si", 0.1667, 0.5, 0.4994], ["Si", 0.3333, 0.8333, 0.4994], ["Si", 0.1667, 1.0, 0.4994], ["Si", 0.3333, 0.3333, 0.4994], ["Si", 0.5, 0.6667, 0.4994], ["Si", 0.5, 0.1667, 0.4994], ["Si", 0.6667, 0.5, 0.4994], ["Si", 0.8333, 0.8333, 0.4994], ["Si", 0.6667, 1.0, 0.4994], ["Si", 0.8333, 0.3333, 0.4994], ["Si", 0.0, 0.6667, 0.4994], ["Si", 0.0, 0.1667, 0.4994], ["C", 0.1667, 0.6667, 0.4853], ["C", 0.3333, 0.0, 0.4853], ["C", 0.1667, 0.1667, 0.4853], ["C", 0.3333, 0.5, 0.4853], ["C", 0.5, 0.8333, 0.4853], ["C", 0.5, 0.3333, 0.4853], ["C", 0.6667, 0.6667, 0.4853], ["C", 0.8333, 0.0, 0.4853], ["C", 0.6667, 0.1667, 0.4853], ["C", 0.8333, 0.5, 0.4853], ["C", 0.0, 0.8333, 0.4853], ["C", 0.0, 0.3333, 0.4853], ["Si", 0.1667, 0.6667, 0.4432], ["Si", 0.3333, 0.0, 0.4432], ["Si", 0.1667, 0.1667, 0.4432], ["Si", 0.3333, 0.5, 0.4432], ["Si", 0.5, 0.8333, 0.4432], ["Si", 0.5, 0.3333, 0.4432], ["Si", 0.6667, 0.6667, 0.4432], ["Si", 0.8333, 0.0, 0.4432], ["Si", 0.6667, 0.1667, 0.4432], ["Si", 0.8333, 0.5, 0.4432], ["Si", 0.0, 0.8333, 0.4432], ["Si", 0.0, 0.3333, 0.4432], ["C", 1.0, 0.5, 0.4293], ["C", 0.1667, 0.8333, 0.4293], ["C", 0.0, 0.0, 0.4293], ["C", 0.1667, 0.3333, 0.4293], ["C", 0.3333, 0.6667, 0.4293], ["C", 0.3333, 0.1667, 0.4293], ["C", 0.5, 0.5, 0.4293], ["C", 0.6667, 0.8333, 0.4293], ["C", 0.5, 1.0, 0.4293], ["C", 0.6667, 0.3333, 0.4293], ["C", 0.8333, 0.6667, 0.4293], ["C", 0.8333, 0.1667, 0.4293], ["Si", 1.0, 0.5, 0.387], ["Si", 0.1667, 0.8333, 0.387], ["Si", 0.0, 0.0, 0.387], ["Si", 0.1667, 0.3333, 0.387], ["Si", 0.3333, 0.6667, 0.387], ["Si", 0.3333, 0.1667, 0.387], ["Si", 0.5, 0.5, 0.387], ["Si", 0.6667, 0.8333, 0.387], ["Si", 0.5, 1.0, 0.387], ["Si", 0.6667, 0.3333, 0.387], ["Si", 0.8333, 0.6667, 0.387], ["Si", 0.8333, 0.1667, 0.387], ["C", 0.1667, 0.6667, 0.3729], ["C", 0.3333, 0.0, 0.3729], ["C", 0.1667, 0.1667, 0.3729], ["C", 0.3333, 0.5, 0.3729], ["C", 0.5, 0.8333, 0.3729], ["C", 0.5, 0.3333, 0.3729], ["C", 0.6667, 0.6667, 0.3729], ["C", 0.8333, 0.0, 0.3729], ["C", 0.6667, 0.1667, 0.3729], ["C", 0.8333, 0.5, 0.3729], ["C", 0.0, 0.8333, 0.3729], ["C", 0.0, 0.3333, 0.3729], ["H", 0.1667, 0.6667, 0.349], ["H", 0.3333, 0.0, 0.349], ["H", 0.1667, 0.1667, 0.349], ["H", 0.3333, 0.5, 0.349], ["H", 0.5, 0.8333, 0.349], ["H", 0.5, 0.3333, 0.349], ["H", 0.6667, 0.6667, 0.349], ["H", 0.8333, 0.0, 0.349], ["H", 0.6667, 0.1667, 0.349], ["H", 0.8333, 0.5, 0.349], ["H", 0.0, 0.8333, 0.349], ["H", 0.0, 0.3333, 0.349], ["Si", 0.9988, 0.5014, 0.9991], ["Si", 0.1656, 0.8348, 0.9987], ["Si", 0.0007, 0.0017, 0.0022], ["Si", 0.1717, 0.34, 0.9965], ["Si", 0.3357, 0.6711, 0.001], ["Si", 0.3335, 0.1694, 0.9996], ["Si", 0.5033, 0.5069, 0.0006], ["Si", 0.6732, 0.8362, 0.001], ["Si", 0.4972, 0.9981, 0.9997], ["Si", 0.665, 0.3344, 0.9998], ["Si", 0.8326, 0.6664, 0.0019], ["Si", 0.8307, 0.1677, 0.9992], ["C", 0.1659, 0.6681, 0.0134], ["C", 0.3324, 0.0012, 0.0135], ["C", 0.1685, 0.172, 0.0133], ["C", 0.3336, 0.5027, 0.0137], ["C", 0.5036, 0.8358, 0.0141], ["C", 0.4999, 0.336, 0.0137], ["C", 0.6688, 0.6695, 0.0154], ["C", 0.8348, 0.0046, 0.0147], ["C", 0.6645, 0.1669, 0.0134], ["C", 0.8328, 0.4989, 0.0142], ["C", 0.0005, 0.8339, 0.0146], ["C", 0.0011, 0.3347, 0.0122], ["Si", 0.1662, 0.6668, 0.0559], ["Si", 0.333, 0.0002, 0.0559], ["Si", 0.1674, 0.1684, 0.0559], ["Si", 0.3327, 0.4998, 0.056], ["Si", 0.5007, 0.8338, 0.0563], ["Si", 0.4999, 0.3336, 0.0561], ["Si", 0.6668, 0.6671, 0.0569], ["Si", 0.8334, 0.0011, 0.0566], ["Si", 0.6663, 0.1667, 0.0559], ["Si", 0.8333, 0.4994, 0.0563], ["Si", 0.0005, 0.8334, 0.0565], ["Si", 0.0006, 0.3336, 0.0553], ["C", 0.1667, 0.5, 0.0701], ["C", 0.3333, 0.8333, 0.0701], ["C", 0.1667, 1.0, 0.0701], ["C", 0.3333, 0.3333, 0.0701], ["C", 0.5, 0.6667, 0.0701], ["C", 0.5, 0.1667, 0.0701], ["C", 0.6667, 0.5, 0.0701], ["C", 0.8333, 0.8333, 0.0701], ["C", 0.6667, 1.0, 0.0701], ["C", 0.8333, 0.3333, 0.0701], ["C", 0.0, 0.6667, 0.0701], ["C", 0.0, 0.1667, 0.0701], ["Si", 0.1667, 0.5, 0.1124], ["Si", 0.3333, 0.8333, 0.1124], ["Si", 0.1667, 1.0, 0.1124], ["Si", 0.3333, 0.3333, 0.1124], ["Si", 0.5, 0.6667, 0.1124], ["Si", 0.5, 0.1667, 0.1124], ["Si", 0.6667, 0.5, 0.1124], ["Si", 0.8333, 0.8333, 0.1124], ["Si", 0.6667, 1.0, 0.1124], ["Si", 0.8333, 0.3333, 0.1124], ["Si", 0.0, 0.6667, 0.1124], ["Si", 0.0, 0.1667, 0.1124], ["C", 0.1667, 0.6667, 0.1265], ["C", 0.3333, 0.0, 0.1265], ["C", 0.1667, 0.1667, 0.1265], ["C", 0.3333, 0.5, 0.1265], ["C", 0.5, 0.8333, 0.1265], ["C", 0.5, 0.3333, 0.1265], ["C", 0.6667, 0.6667, 0.1265], ["C", 0.8333, 0.0, 0.1265], ["C", 0.6667, 0.1667, 0.1265], ["C", 0.8333, 0.5, 0.1265], ["C", 0.0, 0.8333, 0.1265], ["C", 0.0, 0.3333, 0.1265], ["Si", 0.1667, 0.6667, 0.1687], ["Si", 0.3333, 0.0, 0.1687], ["Si", 0.1667, 0.1667, 0.1687], ["Si", 0.3333, 0.5, 0.1687], ["Si", 0.5, 0.8333, 0.1687], ["Si", 0.5, 0.3333, 0.1687], ["Si", 0.6667, 0.6667, 0.1687], ["Si", 0.8333, 0.0, 0.1687], ["Si", 0.6667, 0.1667, 0.1687], ["Si", 0.8333, 0.5, 0.1687], ["Si", 0.0, 0.8333, 0.1687], ["Si", 0.0, 0.3333, 0.1687], ["C", 1.0, 0.5, 0.1826], ["C", 0.1667, 0.8333, 0.1826], ["C", 0.0, 0.0, 0.1826], ["C", 0.1667, 0.3333, 0.1826], ["C", 0.3333, 0.6667, 0.1826], ["C", 0.3333, 0.1667, 0.1826], ["C", 0.5, 0.5, 0.1826], ["C", 0.6667, 0.8333, 0.1826], ["C", 0.5, 1.0, 0.1826], ["C", 0.6667, 0.3333, 0.1826], ["C", 0.8333, 0.6667, 0.1826], ["C", 0.8333, 0.1667, 0.1826], ["Si", 1.0, 0.5, 0.2249], ["Si", 0.1667, 0.8333, 0.2249], ["Si", 0.0, 0.0, 0.2249], ["Si", 0.1667, 0.3333, 0.2249], ["Si", 0.3333, 0.6667, 0.2249], ["Si", 0.3333, 0.1667, 0.2249], ["Si", 0.5, 0.5, 0.2249], ["Si", 0.6667, 0.8333, 0.2249], ["Si", 0.5, 1.0, 0.2249], ["Si", 0.6667, 0.3333, 0.2249], ["Si", 0.8333, 0.6667, 0.2249], ["Si", 0.8333, 0.1667, 0.2249], ["C", 0.1667, 0.6667, 0.2389], ["C", 0.3333, 0.0, 0.2389], ["C", 0.1667, 0.1667, 0.2389], ["C", 0.3333, 0.5, 0.2389], ["C", 0.5, 0.8333, 0.2389], ["C", 0.5, 0.3333, 0.2389], ["C", 0.6667, 0.6667, 0.2389], ["C", 0.8333, 0.0, 0.2389], ["C", 0.6667, 0.1667, 0.2389], ["C", 0.8333, 0.5, 0.2389], ["C", 0.0, 0.8333, 0.2389], ["C", 0.0, 0.3333, 0.2389], ["H", 0.1667, 0.6667, 0.2628], ["H", 0.3333, 0.0, 0.2628], ["H", 0.1667, 0.1667, 0.2628], ["H", 0.3333, 0.5, 0.2628], ["H", 0.5, 0.8333, 0.2628], ["H", 0.5, 0.3333, 0.2628], ["H", 0.6667, 0.6667, 0.2628], ["H", 0.8333, 0.0, 0.2628], ["H", 0.6667, 0.1667, 0.2628], ["H", 0.8333, 0.5, 0.2628], ["H", 0.0, 0.8333, 0.2628], ["H", 0.0, 0.3333, 0.2628], ["O", 0.3811, 0.7795, 0.7076], ["O", 0.9952, 0.9974, 0.9658], ["Lu", 0.8245, 0.5094, 0.933], ["Y", 0.2452, 0.938, 0.8157], ["Lu", 0.4826, 0.7325, 0.8001], ["O", 0.1869, 0.0961, 0.8338], ["O", 0.2334, 0.9468, 0.7241], ["Y", 0.8031, 0.2643, 0.8024], ["O", 0.6624, 0.8379, 0.6462], ["O", 0.5109, 0.5215, 0.9647], ["O", 0.6279, 0.491, 0.9072], ["O", 0.1644, 0.8409, 0.9623], ["O", 0.0213, 0.9617, 0.7604], ["O", 0.1889, 0.2558, 0.7793], ["O", 0.0421, 0.7483, 0.7983], ["O", 0.5905, 0.6111, 0.7827], ["Lu", 0.5475, 0.9085, 0.6759], ["N", 0.18, 0.351, 0.9568], ["O", 0.8912, 0.124, 0.893], ["O", 0.5678, 0.8696, 0.7591], ["Y", 0.418, 0.3737, 0.9307], ["O", 0.4475, 0.3976, 0.8574], ["O", 0.2635, 0.5446, 0.8313], ["Lu", 0.5431, 0.2219, 0.6816], ["O", 0.9339, 0.7019, 0.9053], ["O", 0.5239, 0.9473, 0.904], ["N", 0.5377, 0.78, 0.8471], ["Y", 0.0123, 0.0314, 0.8659], ["O", 0.0946, 0.0309, 0.911], ["O", 0.583, 0.078, 0.7086], ["Lu", 0.7531, 0.0615, 0.7403], ["Y", 0.6351, 0.1557, 0.9321], ["Y", 0.6096, 0.6328, 0.8706], ["Lu", 0.7531, 0.7718, 0.6805], ["Y", 0.6005, 0.4703, 0.7395], ["Lu", 0.6683, 0.9781, 0.8698], ["Lu", 0.5984, 0.3276, 0.8726], ["O", 0.7557, 0.5676, 0.8461], ["O", 0.9957, 0.5047, 0.9619], ["O", 0.3339, 0.8189, 0.7933], ["O", 0.7279, 0.4246, 0.7001], ["O", 0.3667, 0.092, 0.7795], ["O", 0.5027, 0.0336, 0.6477], ["O", 0.368, 0.701, 0.6475], ["Y", 0.9393, 0.3254, 0.8689], ["O", 0.9456, 0.2579, 0.721], ["O", 0.2726, 0.4764, 0.7115], ["Lu", 0.8019, 0.6709, 0.8033], ["O", 0.8384, 0.0991, 0.785], ["O", 0.3419, 0.6838, 0.9642], ["O", 0.6877, 0.2184, 0.7604], ["Lu", 0.5252, 0.7913, 0.9341], ["Y", 0.8664, 0.8234, 0.9333], ["Lu", 0.8572, 0.4014, 0.7345], ["Y", 0.9983, 0.1585, 0.9372], ["O", 0.8112, 0.6684, 0.6459], ["N", 0.4157, 0.2775, 0.7166], ["N", 0.3369, 0.1734, 0.6545], ["Y", 0.9562, 0.1665, 0.6762], ["O", 0.7644, 0.961, 0.6996], ["Y", 0.1998, 0.589, 0.6794], ["O", 0.9521, 0.4703, 0.8328], ["O", 0.9953, 0.49, 0.6485], ["O", 0.8046, 0.1612, 0.6471], ["Lu", 0.9189, 0.602, 0.6749], ["O", 0.6917, 0.8385, 0.9645], ["O", 0.9924, 0.4231, 0.7735], ["N", 0.1604, 0.3467, 0.6538], ["O", 0.7786, 0.3397, 0.9009], ["O", 0.5152, 0.5111, 0.6486], ["Lu", 0.1354, 0.5983, 0.8009], ["O", 0.8782, 0.8767, 0.8306], ["O", 0.4906, 0.988, 0.963], ["O", 0.8284, 0.6599, 0.9655], ["Lu", 0.1603, 0.9651, 0.6777], ["O", 0.2975, 0.5727, 0.771], ["Y", 0.0238, 0.7695, 0.7432], ["Lu", 0.3548, 0.3758, 0.6782], ["O", 0.3856, 0.5992, 0.907], ["O", 0.8214, 0.1624, 0.962], ["Lu", 0.1402, 0.3809, 0.7498], ["Lu", 0.4477, 0.668, 0.7343], ["Y", 0.2717, 0.3402, 0.8261], ["O", 0.6653, 0.3343, 0.9629], ["O", 0.092, 0.5351, 0.8915], ["Lu", 0.1807, 0.5355, 0.9356], ["O", 0.7109, 0.8255, 0.9013], ["O", 0.994, 0.9986, 0.6509], ["O", 0.0323, 0.2221, 0.8391], ["O", 0.2033, 0.7973, 0.8559], ["Lu", 0.2522, 0.1338, 0.7486], ["Lu", 0.2647, 0.0054, 0.9307], ["Lu", 0.9827, 0.6434, 0.8642], ["O", 0.8185, 0.5627, 0.7604], ["Lu", 0.9943, 0.0559, 0.7986], ["O", 0.5937, 0.6256, 0.7108], ["Lu", 0.3203, 0.6859, 0.8679], ["Y", 0.432, 0.9726, 0.7482], ["N", 0.1412, 0.7935, 0.6526], ["O", 0.6999, 0.1824, 0.8481], ["O", 0.9472, 0.7947, 0.6999], ["O", 0.4561, 0.1852, 0.9082], ["O", 0.333, 0.1739, 0.9626], ["O", 0.0399, 0.5895, 0.7141]]}, "structure_after_r2scan": {"lattice_angstrom": [[9.228, 5.328, 0.0], [-9.228, 5.328, 0.0], [0.0, 0.0, 44.79]], "sites_fractional": [["Si", 0.0028, 0.4942, 0.6111], ["Si", 0.1599, 0.8205, 0.6148], ["Si", 0.9996, 0.9972, 0.6129], ["Si", 0.166, 0.3325, 0.6156], ["Si", 0.3391, 0.6707, 0.6116], ["Si", 0.3309, 0.1611, 0.6165], ["Si", 0.5014, 0.5035, 0.6129], ["Si", 0.6657, 0.8334, 0.6101], ["Si", 0.4961, 0.003, 0.612], ["Si", 0.6658, 0.3336, 0.6034], ["Si", 0.8282, 0.6671, 0.6099], ["Si", 0.8301, 0.1664, 0.611], ["C", 0.1673, 0.6624, 0.5978], ["C", 0.3271, 0.9953, 0.5994], ["C", 0.1674, 0.1658, 0.6], ["C", 0.3333, 0.4994, 0.5989], ["C", 0.5017, 0.8387, 0.5973], ["C", 0.4971, 0.3319, 0.5992], ["C", 0.6637, 0.6661, 0.5964], ["C", 0.8343, 0.0004, 0.5979], ["C", 0.6641, 0.1661, 0.5967], ["C", 0.8354, 0.5005, 0.5977], ["C", 0.9987, 0.8312, 0.5982], ["C", 0.9994, 0.3292, 0.5977], ["Si", 0.1674, 0.6661, 0.5559], ["Si", 0.3308, 0.9983, 0.5568], ["Si", 0.1668, 0.1663, 0.5571], ["Si", 0.3328, 0.4997, 0.5565], ["Si", 0.4996, 0.8342, 0.5555], ["Si", 0.4981, 0.3324, 0.5555], ["Si", 0.6656, 0.6669, 0.5551], ["Si", 0.8346, 0.0004, 0.5558], ["Si", 0.666, 0.1658, 0.5544], ["Si", 0.8345, 0.5005, 0.5546], ["Si", 0.0005, 0.834, 0.5561], ["Si", 0.0013, 0.3325, 0.5559], ["C", 0.1667, 0.5, 0.5417], ["C", 0.3333, 0.8333, 0.5417], ["C", 0.1667, 1.0, 0.5417], ["C", 0.3333, 0.3333, 0.5417], ["C", 0.5, 0.6667, 0.5417], ["C", 0.5, 0.1667, 0.5417], ["C", 0.6667, 0.5, 0.5417], ["C", 0.8333, 0.8333, 0.5417], ["C", 0.6667, 1.0, 0.5417], ["C", 0.8333, 0.3333, 0.5417], ["C", 0.0, 0.6667, 0.5417], ["C", 0.0, 0.1667, 0.5417], ["Si", 0.1667, 0.5, 0.4994], ["Si", 0.3333, 0.8333, 0.4994], ["Si", 0.1667, 1.0, 0.4994], ["Si", 0.3333, 0.3333, 0.4994], ["Si", 0.5, 0.6667, 0.4994], ["Si", 0.5, 0.1667, 0.4994], ["Si", 0.6667, 0.5, 0.4994], ["Si", 0.8333, 0.8333, 0.4994], ["Si", 0.6667, 1.0, 0.4994], ["Si", 0.8333, 0.3333, 0.4994], ["Si", 0.0, 0.6667, 0.4994], ["Si", 0.0, 0.1667, 0.4994], ["C", 0.1667, 0.6667, 0.4853], ["C", 0.3333, 0.0, 0.4853], ["C", 0.1667, 0.1667, 0.4853], ["C", 0.3333, 0.5, 0.4853], ["C", 0.5, 0.8333, 0.4853], ["C", 0.5, 0.3333, 0.4853], ["C", 0.6667, 0.6667, 0.4853], ["C", 0.8333, 0.0, 0.4853], ["C", 0.6667, 0.1667, 0.4853], ["C", 0.8333, 0.5, 0.4853], ["C", 0.0, 0.8333, 0.4853], ["C", 0.0, 0.3333, 0.4853], ["Si", 0.1667, 0.6667, 0.4432], ["Si", 0.3333, 0.0, 0.4432], ["Si", 0.1667, 0.1667, 0.4432], ["Si", 0.3333, 0.5, 0.4432], ["Si", 0.5, 0.8333, 0.4432], ["Si", 0.5, 0.3333, 0.4432], ["Si", 0.6667, 0.6667, 0.4432], ["Si", 0.8333, 0.0, 0.4432], ["Si", 0.6667, 0.1667, 0.4432], ["Si", 0.8333, 0.5, 0.4432], ["Si", 0.0, 0.8333, 0.4432], ["Si", 0.0, 0.3333, 0.4432], ["C", 1.0, 0.5, 0.4293], ["C", 0.1667, 0.8333, 0.4293], ["C", 0.0, 0.0, 0.4293], ["C", 0.1667, 0.3333, 0.4293], ["C", 0.3333, 0.6667, 0.4293], ["C", 0.3333, 0.1667, 0.4293], ["C", 0.5, 0.5, 0.4293], ["C", 0.6667, 0.8333, 0.4293], ["C", 0.5, 1.0, 0.4293], ["C", 0.6667, 0.3333, 0.4293], ["C", 0.8333, 0.6667, 0.4293], ["C", 0.8333, 0.1667, 0.4293], ["Si", 1.0, 0.5, 0.387], ["Si", 0.1667, 0.8333, 0.387], ["Si", 0.0, 0.0, 0.387], ["Si", 0.1667, 0.3333, 0.387], ["Si", 0.3333, 0.6667, 0.387], ["Si", 0.3333, 0.1667, 0.387], ["Si", 0.5, 0.5, 0.387], ["Si", 0.6667, 0.8333, 0.387], ["Si", 0.5, 1.0, 0.387], ["Si", 0.6667, 0.3333, 0.387], ["Si", 0.8333, 0.6667, 0.387], ["Si", 0.8333, 0.1667, 0.387], ["C", 0.1667, 0.6667, 0.3729], ["C", 0.3333, 0.0, 0.3729], ["C", 0.1667, 0.1667, 0.3729], ["C", 0.3333, 0.5, 0.3729], ["C", 0.5, 0.8333, 0.3729], ["C", 0.5, 0.3333, 0.3729], ["C", 0.6667, 0.6667, 0.3729], ["C", 0.8333, 0.0, 0.3729], ["C", 0.6667, 0.1667, 0.3729], ["C", 0.8333, 0.5, 0.3729], ["C", 0.0, 0.8333, 0.3729], ["C", 0.0, 0.3333, 0.3729], ["H", 0.1667, 0.6667, 0.349], ["H", 0.3333, 0.0, 0.349], ["H", 0.1667, 0.1667, 0.349], ["H", 0.3333, 0.5, 0.349], ["H", 0.5, 0.8333, 0.349], ["H", 0.5, 0.3333, 0.349], ["H", 0.6667, 0.6667, 0.349], ["H", 0.8333, 0.0, 0.349], ["H", 0.6667, 0.1667, 0.349], ["H", 0.8333, 0.5, 0.349], ["H", 0.0, 0.8333, 0.349], ["H", 0.0, 0.3333, 0.349], ["Si", 0.9996, 0.4993, 0.9992], ["Si", 0.1618, 0.8314, 0.9992], ["Si", 0.0004, 0.9986, 0.0032], ["Si", 0.1707, 0.3364, 0.9975], ["Si", 0.3373, 0.671, 0.0001], ["Si", 0.3326, 0.1682, 0.9999], ["Si", 0.5034, 0.5065, 0.9997], ["Si", 0.6755, 0.837, 0.0009], ["Si", 0.4936, 0.9985, 1.0], ["Si", 0.6656, 0.3312, 0.9991], ["Si", 0.8313, 0.6621, 0.0014], ["Si", 0.8325, 0.1658, 0.0], ["C", 0.1672, 0.6669, 0.0131], ["C", 0.3291, 0.9995, 0.014], ["C", 0.1681, 0.1694, 0.014], ["C", 0.3347, 0.5024, 0.0134], ["C", 0.5039, 0.8361, 0.0134], ["C", 0.5009, 0.3358, 0.0129], ["C", 0.6684, 0.6678, 0.0149], ["C", 0.8357, 0.0034, 0.0154], ["C", 0.6644, 0.1647, 0.0134], ["C", 0.8328, 0.4965, 0.014], ["C", 0.9977, 0.8298, 0.015], ["C", 0.0013, 0.3336, 0.0128], ["Si", 0.1666, 0.6665, 0.0557], ["Si", 0.3322, 0.9998, 0.056], ["Si", 0.1673, 0.168, 0.0561], ["Si", 0.3331, 0.5, 0.0558], ["Si", 0.5008, 0.8338, 0.056], ["Si", 0.5002, 0.3338, 0.0557], ["Si", 0.6667, 0.6667, 0.0565], ["Si", 0.8334, 0.0007, 0.0568], ["Si", 0.6662, 0.1663, 0.0559], ["Si", 0.8332, 0.4989, 0.0561], ["Si", 0.9997, 0.8323, 0.0566], ["Si", 0.0006, 0.3333, 0.0555], ["C", 0.1667, 0.5, 0.0701], ["C", 0.3333, 0.8333, 0.0701], ["C", 0.1667, 1.0, 0.0701], ["C", 0.3333, 0.3333, 0.0701], ["C", 0.5, 0.6667, 0.0701], ["C", 0.5, 0.1667, 0.0701], ["C", 0.6667, 0.5, 0.0701], ["C", 0.8333, 0.8333, 0.0701], ["C", 0.6667, 1.0, 0.0701], ["C", 0.8333, 0.3333, 0.0701], ["C", 0.0, 0.6667, 0.0701], ["C", 0.0, 0.1667, 0.0701], ["Si", 0.1667, 0.5, 0.1124], ["Si", 0.3333, 0.8333, 0.1124], ["Si", 0.1667, 1.0, 0.1124], ["Si", 0.3333, 0.3333, 0.1124], ["Si", 0.5, 0.6667, 0.1124], ["Si", 0.5, 0.1667, 0.1124], ["Si", 0.6667, 0.5, 0.1124], ["Si", 0.8333, 0.8333, 0.1124], ["Si", 0.6667, 1.0, 0.1124], ["Si", 0.8333, 0.3333, 0.1124], ["Si", 0.0, 0.6667, 0.1124], ["Si", 0.0, 0.1667, 0.1124], ["C", 0.1667, 0.6667, 0.1265], ["C", 0.3333, 0.0, 0.1265], ["C", 0.1667, 0.1667, 0.1265], ["C", 0.3333, 0.5, 0.1265], ["C", 0.5, 0.8333, 0.1265], ["C", 0.5, 0.3333, 0.1265], ["C", 0.6667, 0.6667, 0.1265], ["C", 0.8333, 0.0, 0.1265], ["C", 0.6667, 0.1667, 0.1265], ["C", 0.8333, 0.5, 0.1265], ["C", 0.0, 0.8333, 0.1265], ["C", 0.0, 0.3333, 0.1265], ["Si", 0.1667, 0.6667, 0.1687], ["Si", 0.3333, 0.0, 0.1687], ["Si", 0.1667, 0.1667, 0.1687], ["Si", 0.3333, 0.5, 0.1687], ["Si", 0.5, 0.8333, 0.1687], ["Si", 0.5, 0.3333, 0.1687], ["Si", 0.6667, 0.6667, 0.1687], ["Si", 0.8333, 0.0, 0.1687], ["Si", 0.6667, 0.1667, 0.1687], ["Si", 0.8333, 0.5, 0.1687], ["Si", 0.0, 0.8333, 0.1687], ["Si", 0.0, 0.3333, 0.1687], ["C", 1.0, 0.5, 0.1826], ["C", 0.1667, 0.8333, 0.1826], ["C", 0.0, 0.0, 0.1826], ["C", 0.1667, 0.3333, 0.1826], ["C", 0.3333, 0.6667, 0.1826], ["C", 0.3333, 0.1667, 0.1826], ["C", 0.5, 0.5, 0.1826], ["C", 0.6667, 0.8333, 0.1826], ["C", 0.5, 1.0, 0.1826], ["C", 0.6667, 0.3333, 0.1826], ["C", 0.8333, 0.6667, 0.1826], ["C", 0.8333, 0.1667, 0.1826], ["Si", 1.0, 0.5, 0.2249], ["Si", 0.1667, 0.8333, 0.2249], ["Si", 0.0, 0.0, 0.2249], ["Si", 0.1667, 0.3333, 0.2249], ["Si", 0.3333, 0.6667, 0.2249], ["Si", 0.3333, 0.1667, 0.2249], ["Si", 0.5, 0.5, 0.2249], ["Si", 0.6667, 0.8333, 0.2249], ["Si", 0.5, 1.0, 0.2249], ["Si", 0.6667, 0.3333, 0.2249], ["Si", 0.8333, 0.6667, 0.2249], ["Si", 0.8333, 0.1667, 0.2249], ["C", 0.1667, 0.6667, 0.2389], ["C", 0.3333, 0.0, 0.2389], ["C", 0.1667, 0.1667, 0.2389], ["C", 0.3333, 0.5, 0.2389], ["C", 0.5, 0.8333, 0.2389], ["C", 0.5, 0.3333, 0.2389], ["C", 0.6667, 0.6667, 0.2389], ["C", 0.8333, 0.0, 0.2389], ["C", 0.6667, 0.1667, 0.2389], ["C", 0.8333, 0.5, 0.2389], ["C", 0.0, 0.8333, 0.2389], ["C", 0.0, 0.3333, 0.2389], ["H", 0.1667, 0.6667, 0.2628], ["H", 0.3333, 0.0, 0.2628], ["H", 0.1667, 0.1667, 0.2628], ["H", 0.3333, 0.5, 0.2628], ["H", 0.5, 0.8333, 0.2628], ["H", 0.5, 0.3333, 0.2628], ["H", 0.6667, 0.6667, 0.2628], ["H", 0.8333, 0.0, 0.2628], ["H", 0.6667, 0.1667, 0.2628], ["H", 0.8333, 0.5, 0.2628], ["H", 0.0, 0.8333, 0.2628], ["H", 0.0, 0.3333, 0.2628], ["O", 0.3753, 0.7467, 0.7085], ["O", 0.997, 0.9912, 0.967], ["Lu", 0.8253, 0.4918, 0.9321], ["Y", 0.2433, 0.8971, 0.817], ["Lu", 0.4832, 0.6903, 0.801], ["O", 0.1881, 0.056, 0.8354], ["O", 0.2305, 0.9253, 0.7229], ["Y", 0.8061, 0.2328, 0.8029], ["O", 0.6624, 0.8296, 0.6463], ["O", 0.5117, 0.525, 0.9632], ["O", 0.6334, 0.4662, 0.9066], ["O", 0.1494, 0.8306, 0.9628], ["O", 0.0457, 0.9054, 0.7721], ["O", 0.1858, 0.2135, 0.7809], ["O", 0.0357, 0.6922, 0.813], ["O", 0.5976, 0.5787, 0.784], ["Lu", 0.5352, 0.8841, 0.6757], ["N", 0.1783, 0.3422, 0.9584], ["O", 0.8917, 0.0883, 0.8944], ["O", 0.5668, 0.836, 0.7601], ["Y", 0.4242, 0.3629, 0.93], ["O", 0.458, 0.3684, 0.8569], ["O", 0.2739, 0.5098, 0.8309], ["Lu", 0.5331, 0.1942, 0.6868], ["O", 0.9395, 0.6838, 0.902], ["O", 0.5362, 0.9099, 0.9079], ["N", 0.5435, 0.7457, 0.8476], ["Y", 0.0181, 0.9955, 0.8688], ["O", 0.1116, 0.021, 0.9129], ["O", 0.5693, 0.0436, 0.711], ["Lu", 0.7434, 0.0363, 0.7402], ["Y", 0.6437, 0.1294, 0.9331], ["Y", 0.6366, 0.6096, 0.8693], ["Lu", 0.7397, 0.7455, 0.6806], ["Y", 0.6071, 0.447, 0.7421], ["Lu", 0.6709, 0.9423, 0.8718], ["Lu", 0.6068, 0.2978, 0.8727], ["O", 0.7617, 0.5232, 0.8452], ["O", 0.9995, 0.4997, 0.962], ["O", 0.312, 0.7691, 0.789], ["O", 0.7268, 0.3977, 0.6998], ["O", 0.3801, 0.0549, 0.781], ["O", 0.5084, 0.0268, 0.6484], ["O", 0.361, 0.6927, 0.6477], ["Y", 0.9397, 0.289, 0.8705], ["O", 0.9431, 0.2302, 0.7205], ["O", 0.2645, 0.4454, 0.7118], ["Lu", 0.8158, 0.6455, 0.8048], ["O", 0.8506, 0.0753, 0.7828], ["O", 0.3473, 0.6818, 0.963], ["O", 0.6992, 0.2062, 0.7606], ["Lu", 0.5371, 0.7378, 0.934], ["Y", 0.8968, 0.8168, 0.9336], ["Lu", 0.8648, 0.3798, 0.7342], ["Y", 0.0049, 0.1481, 0.9384], ["O", 0.8075, 0.6523, 0.6459], ["N", 0.4142, 0.2572, 0.7197], ["N", 0.3392, 0.1631, 0.655], ["Y", 0.9511, 0.1478, 0.6753], ["O", 0.7554, 0.9371, 0.6994], ["Y", 0.1962, 0.5584, 0.6791], ["O", 0.9579, 0.4227, 0.8331], ["O", 0.9974, 0.4828, 0.6476], ["O", 0.8092, 0.1636, 0.647], ["Lu", 0.9238, 0.5924, 0.6742], ["O", 0.7011, 0.8425, 0.9647], ["O", 0.998, 0.394, 0.7727], ["N", 0.1618, 0.3362, 0.654], ["O", 0.7871, 0.3166, 0.9019], ["O", 0.5111, 0.5074, 0.6492], ["Lu", 0.1372, 0.5554, 0.8023], ["O", 0.87, 0.84, 0.8336], ["O", 0.4735, 0.9971, 0.9636], ["O", 0.8266, 0.6468, 0.9648], ["Lu", 0.1559, 0.9562, 0.6772], ["O", 0.3028, 0.5259, 0.7715], ["Y", 0.0248, 0.7428, 0.7404], ["Lu", 0.3561, 0.3577, 0.6785], ["O", 0.3833, 0.5487, 0.9077], ["O", 0.8288, 0.1577, 0.9629], ["Lu", 0.1383, 0.3379, 0.7504], ["Lu", 0.4425, 0.6319, 0.7345], ["Y", 0.2774, 0.3018, 0.8276], ["O", 0.6675, 0.3242, 0.9622], ["O", 0.0975, 0.5018, 0.8913], ["Lu", 0.1818, 0.5215, 0.9367], ["O", 0.7239, 0.7919, 0.9017], ["O", 0.995, 0.9897, 0.6504], ["O", 0.0389, 0.185, 0.8413], ["O", 0.2295, 0.768, 0.8575], ["Lu", 0.2634, 0.1024, 0.7524], ["Lu", 0.2881, 0.9981, 0.9341], ["Lu", 0.9991, 0.6141, 0.8621], ["O", 0.8335, 0.5464, 0.7606], ["Lu", 0.9931, 0.0227, 0.8022], ["O", 0.5921, 0.594, 0.7118], ["Lu", 0.3288, 0.6431, 0.8689], ["Y", 0.4131, 0.9162, 0.7484], ["N", 0.1356, 0.7869, 0.6523], ["O", 0.703, 0.1483, 0.8491], ["O", 0.9398, 0.7798, 0.7005], ["O", 0.469, 0.1629, 0.9082], ["O", 0.3331, 0.1726, 0.9629], ["O", 0.0403, 0.5711, 0.7125]]}, "definitions": "The barrier for holes is the channel's valence edge less the insulator's, and that for electrons is the insulator's conduction edge less the channel's. By our own rule, the glass's valence edge passes over one filled level for every 20 anions, which in oxides usually puts it 0.2 to 0.7 eV under the highest, and with nitrogen can put it further. Its conduction edge passes over up to as many empty levels that are spread over fewer than ten atoms.", "run_times": ["r²SCAN and HSE06 on the channel's crystal (8 atoms): 8 s on 16 vCPUs (Intel Xeon).", "melt, quench and vibrations of the glass with PET-MAD, 6 runs (97 atoms): 1,610 to 1,893 s each on 4 vCPUs (AMD EPYC).", "r²SCAN relaxation of the glass in the DFT code, 6 runs (97 atoms): 231 to 639 s each on 16 vCPUs (AMD EPYC, Intel Xeon).", "levels of the glass in the DFT code, once with HSE06 and twice with dielectric-dependent PBE0, 6 runs (97 atoms): 412 to 849 s each on 16 vCPUs (AMD EPYC, Intel Xeon).", "melt and quench of the insulator on the channel with PET-MAD, 10 runs (272 atoms): 753 to 1,747 s each on 16 vCPUs (AMD EPYC, Intel Xeon).", "r²SCAN relaxation of the stack in the DFT code, 10 runs (368 atoms): 267 to 894 s each on 16 vCPUs (AMD EPYC, Intel Xeon)."]}